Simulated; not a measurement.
{"formula": "Ta3MoMn2", "space_group": "P4/mmm", "property": "Bader charges", "method": {"name": "r²SCAN, with Bader's analysis of the density", "program": "our DFT code", "known_error": "In our tests on over 100 crystals, our DFT code's and VASP's mean charges of an element differed by 0.01 e in the median, and by about 0.3 e at most, in perchlorates, where our DFT code's match a calculation with all the electrons."}, "notes": ["Sites are numbered by element in the order of the structure's list, and are given only where an element's atoms differ by 0.05 e or more.", "A Bader charge is not an oxidation state: in a salt it's usually smaller, and in an alloy it also counts how the atoms share the space.", "Our own script averages the atoms' charges, and gives any maximum of the density on a bond between two like atoms of a non-metal or metalloid to those atoms.", "Electrons between the atoms, as in an electride, count as an atom's unless the density has a maximum there.", "The values leave out spin–orbit coupling."], "caution": "The crystal's structure or ground state is in some doubt; see the notes after the results.", "structure": {"cell": {"a": 3.104, "c": 9.359}, "sites": [["Ta", "1a", 0, 0, 0], ["Ta", "2g", 0, 0, 0.3239], ["Mo", "1d", 0.5, 0.5, 0.5], ["Mn", "2h", 0.5, 0.5, 0.1605]], "relaxed_in": "r²SCAN", "starting_structure": "a calculated one from the Alexandria database"}, "values": {"mean_charges_e": {"Ta": 0.68, "Mo": -0.62, "Mn": -0.71}, "charges_of_unlike_sites_e": {"Ta1": 0.72, "Ta2": 0.66}, "mean_basin_volumes_Å3": {"Ta": 14.9, "Mo": 17.1, "Mn": 14.2}}, "ground_state": {"method": "r²SCAN", "program": "our DFT code", "energy_above_hull_meV_per_atom": 53, "magnetic_order": "ferromagnetic", "kind_of_order_is_decided_in_this_method": false}, "notes_on_the_results": {"notes": ["The remaining notes are on the crystal's structure and ground state.", "The magnetic order is undecided, since the lowest states are too close to rank with confidence. DFT often gives a metal weak moments that the real one lacks, so this one's may not be real."]}, "run_times": {"this_property": ["Our DFT code, r²SCAN single point with Bader charges (6 atoms, 968 k-points, spin-polarised): 2.1 min on 4 vCPUs (Intel Xeon)."]}}